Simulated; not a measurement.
{"material": "amorphous Si₈₇B₁₃ oxynitride with 79% N", "family": "silicate glasses and oxynitrides", "design": {"base": "Si", "second": "B", "second_percent": 13, "third": null, "third_percent": 0, "fourth": null, "fourth_percent": 0, "nitrogen": 79}, "nominal_atomic_percent": {"B": 5.45, "N": 45.91, "O": 12.2, "Si": 36.45}, "method": "One cell of this glass, which learned potentials quenched from the melt and DFT then relaxed. One cell's values scatter about the glass's. Springs kept the hot anions from pairing. So fast a quench leaves more disorder than a real glass has, and the composition may really crystallise or unmix. VASP then calculated the cells in r²SCAN+rVV10 at one k-point, without spin. A cell counts as relaxed if no force is over 0.15 eV/Å. A learned potential proposes how the ions follow a strain or a field, and directions in which it slides are pinned. That can leave one cell's modulus a fifth too high. The moduli are Voigt's averages, an upper bound. Neighbours are counted within 1.32 times the cation's usual distance to its three nearest anions, and their means are over the cations. The mean bond length averages each kind of bond's median. The formation energy is from the elements' crystals and molecules, whose runs had their own cutoff and k-meshes, with no correction. The electrons' responses are plain r²SCAN's. The spectrum is of independent electrons on a finer mesh, with the empty bands raised by HSE06's shift. Tauc's line is fitted where α is 30,000 to 200,000 per cm, and no gap is given where it ends well below the cells' lowest transitions. The index is at 633 nm, from ε∞ in a finite field, with that spectrum's dispersion.", "check_against_measurements": {"summary": "Against measurements on dense films and bulk glasses of oxides and oxynitrides, this method's mean error, and its root-mean-square error in a change, were: density 1% low and 5% (45 cases); Young's modulus 18% low and 21% (29 cases); index 1% high and 3% (34 cases); dielectric constant κ 3% low and 37% (76 cases); Tauc gap 13% low and 23% (31 cases, and 1 with no value). Over amorphous materials of all sorts, they were 1% high and 2% for 50 bond lengths, and 1% high and 13% for 53 coordination numbers. No formation energy or thermal conductivity was compared.", "properties": {"density": {"bar": "met", "least_change_taken_as_resolved": "12%"}, "Young's modulus": {"bar": "missed, with an error in a change of 21% (23% among films), against a bar of 11% and 64% for predicting no change", "least_change_taken_as_resolved": "26%"}, "refractive index": {"bar": "missed, with an error in a change of 4.1% among films, against a bar of 3.5% and 19% for predicting no change", "least_change_taken_as_resolved": "7%"}, "dielectric constant κ": {"bar": "missed, with an error in a change of 37% (45% among films), against a bar of 15% and 90% for predicting no change", "least_change_taken_as_resolved": "57%"}, "Tauc gap": {"bar": "missed, with an error in a change of 23%, against a bar of 9% and 39% for predicting no change", "least_change_taken_as_resolved": "26%"}, "mean bond length": {"bar": "missed, with an error in a change of 2.7% among films, against a bar of 2% and 22% for predicting no change", "least_change_taken_as_resolved": "4%"}, "mean coordination number": {"bar": "missed, with an error in a change of 13% (15% among films), against a bar of 10% and 69% for predicting no change", "least_change_taken_as_resolved": "17%"}}}, "atoms_in_the_cell": {"B": 6, "N": 46, "O": 12, "Si": 36}, "density_g_per_cm3": 2.998, "youngs_modulus_gpa": 237.114, "mean_coordination": 3.905, "mean_bond_length_angstrom": 1.698, "formation_energy_ev_per_atom": -1.348, "static_dielectric_constant": 7.667, "refractive_index": 1.962, "tauc_gap_ev": 4.622, "bulk_modulus_gpa": 151.99, "shear_modulus_gpa": 95.611, "electronic_dielectric_constant": 3.752, "hse06_gap_between_levels_at_gamma_ev": 3.669, "failures": [], "structure_from_the_learned_potential": {"cubic_cell_side_angstrom": 10.2, "positions_angstrom": {"B": [[4.394, 2.493, 1.11], [2.32, 3.499, 1.796], [0.687, 4.026, 7.667], [3.692, 4.981, 1.094], [4.66, 7.878, 4.305], [7.556, 0.153, 9.617]], "N": [[5.903, 9.756, 1.991], [3.204, 9.594, 7.109], [3.464, 3.557, 0.882], [2.234, 0.275, 3.385], [6.986, 2.986, 8.609], [9.518, 3.425, 7.097], [3.625, 8.515, 1.592], [0.024, 5.945, 5.786], [2.872, 6.638, 6.574], [7.088, 1.937, 3.304], [2.744, 3.17, 3.223], [4.618, 4.936, 5.122], [9.916, 9.535, 9.924], [4.939, 8.339, 5.603], [9.942, 0.371, 4.407], [0.924, 8.868, 2.102], [4.388, 4.304, 7.79], [1.809, 4.153, 6.558], [7.169, 8.993, 9.956], [6.356, 2.814, 5.851], [3.205, 8.048, 4.196], [2.249, 8.314, 9.531], [8.148, 0.523, 8.318], [6.897, 6.87, 1.447], [2.139, 0.815, 9.595], [0.437, 5.148, 8.688], [4.358, 5.375, 2.342], [7.763, 1.054, 0.547], [6.709, 4.685, 3.44], [7.525, 5.186, 6.038], [0.018, 1.486, 1.789], [1.052, 4.083, 1.23], [0.111, 6.846, 0.219], [9.773, 2.196, 9.565], [2.853, 5.903, 0.371], [4.511, 9.96, 9.685], [4.491, 1.128, 4.694], [3.972, 1.311, 1.792], [8.237, 9.513, 2.533], [0.305, 0.516, 7.402], [7.112, 10.138, 5.179], [7.804, 6.277, 8.796], [5.099, 7.325, 9.618], [4.11, 1.977, 7.351], [9.73, 7.93, 7.709], [8.304, 3.613, 1.318]], "O": [[5.564, 6.415, 7.254], [9.021, 3.769, 4.239], [1.098, 8.701, 5.744], [2.171, 5.504, 4.174], [5.721, 2.515, 0.79], [5.693, 7.313, 3.611], [6.093, 4.845, 0.119], [9.007, 8.127, 4.778], [7.459, 7.825, 6.557], [2.065, 1.277, 5.726], [1.634, 3.015, 8.416], [5.908, 9.475, 7.649]], "Si": [[2.52, 8.826, 2.851], [3.368, 1.527, 3.369], [8.523, 9.583, 4.241], [7.156, 0.689, 2.134], [9.101, 4.514, 5.747], [0.616, 0.269, 2.874], [9.934, 3.046, 1.021], [0.814, 0.218, 5.78], [9.568, 6.554, 8.862], [3.591, 0.838, 6.203], [7.089, 8.578, 1.524], [8.561, 2.325, 8.154], [9.975, 7.644, 5.996], [6.237, 1.421, 4.774], [1.72, 5.606, 5.732], [5.664, 8.882, 9.123], [1.021, 1.502, 8.703], [4.432, 9.985, 1.195], [7.156, 6.376, 7.185], [7.87, 3.516, 3.042], [6.361, 8.953, 6.201], [0.828, 8.413, 0.418], [5.93, 6.03, 2.645], [3.222, 8.25, 5.99], [3.52, 4.707, 3.741], [6.531, 6.376, 10.015], [6.883, 3.416, 0.128], [3.019, 3.329, 7.455], [1.191, 5.462, 0.051], [2.959, 9.784, 8.886], [4.273, 5.642, 6.716], [6.278, 4.417, 5.092], [5.577, 2.981, 7.466], [9.462, 0.78, 0.446], [3.502, 7.487, 0.17], [9.501, 9.572, 8.239]]}}, "structure_relaxed_by_dft": {"cubic_cell_side_angstrom": 10.194, "positions_angstrom": {"B": [[4.386, 2.481, 1.121], [2.314, 3.48, 1.789], [0.692, 4.023, 7.652], [3.702, 4.967, 1.087], [4.664, 7.898, 4.293], [7.526, 0.161, 9.601]], "N": [[5.902, 9.744, 1.979], [3.189, 9.582, 7.114], [3.465, 3.545, 0.885], [2.219, 0.275, 3.396], [6.987, 2.986, 8.6], [9.518, 3.414, 7.081], [3.617, 8.503, 1.605], [0.027, 5.941, 5.775], [2.872, 6.638, 6.566], [7.074, 1.948, 3.296], [2.749, 3.174, 3.225], [4.618, 4.93, 5.121], [9.911, 9.519, 9.916], [4.95, 8.353, 5.594], [9.925, 0.396, 4.409], [0.92, 8.868, 2.1], [4.382, 4.307, 7.798], [1.825, 4.157, 6.546], [7.16, 8.99, 9.94], [6.358, 2.821, 5.852], [3.204, 8.068, 4.203], [2.239, 8.304, 9.54], [8.144, 0.521, 8.317], [6.899, 6.865, 1.435], [2.139, 0.824, 9.6], [0.439, 5.131, 8.678], [4.364, 5.364, 2.337], [7.75, 1.063, 0.533], [6.718, 4.698, 3.44], [7.536, 5.19, 6.031], [0.023, 1.478, 1.777], [1.051, 4.077, 1.227], [0.108, 6.825, 0.222], [9.771, 2.2, 9.558], [2.848, 5.896, 0.387], [4.499, 9.949, 9.685], [4.492, 1.122, 4.701], [3.958, 1.3, 1.81], [8.236, 9.52, 2.53], [0.307, 0.506, 7.402], [7.11, 10.146, 5.179], [7.801, 6.266, 8.79], [5.091, 7.316, 9.61], [4.116, 1.982, 7.337], [9.737, 7.911, 7.706], [8.297, 3.608, 1.312]], "O": [[5.566, 6.416, 7.231], [9.018, 3.756, 4.231], [1.079, 8.707, 5.735], [2.182, 5.527, 4.155], [5.711, 2.48, 0.781], [5.688, 7.313, 3.601], [6.084, 4.823, 0.131], [8.995, 8.134, 4.773], [7.468, 7.836, 6.574], [2.067, 1.282, 5.738], [1.634, 3.004, 8.394], [5.897, 9.488, 7.645]], "Si": [[2.505, 8.82, 2.858], [3.359, 1.529, 3.387], [8.515, 9.595, 4.238], [7.138, 0.704, 2.12], [9.104, 4.505, 5.736], [0.603, 0.271, 2.878], [9.928, 3.046, 1.015], [0.808, 0.226, 5.774], [9.566, 6.536, 8.856], [3.593, 0.832, 6.21], [7.097, 8.573, 1.516], [8.561, 2.319, 8.139], [9.965, 7.64, 5.987], [6.235, 1.435, 4.773], [1.724, 5.607, 5.712], [5.656, 8.877, 9.118], [1.017, 1.498, 8.697], [4.423, 9.977, 1.202], [7.158, 6.374, 7.179], [7.866, 3.522, 3.032], [6.367, 8.958, 6.201], [0.813, 8.397, 0.424], [5.932, 6.03, 2.64], [3.237, 8.245, 5.992], [3.529, 4.705, 3.74], [6.522, 6.354, 10.003], [6.881, 3.385, 0.131], [3.022, 3.326, 7.455], [1.193, 5.445, 0.053], [2.942, 9.774, 8.892], [4.268, 5.638, 6.719], [6.282, 4.425, 5.092], [5.578, 2.984, 7.469], [9.445, 0.769, 0.443], [3.496, 7.479, 0.18], [9.488, 9.551, 8.237]]}}, "run_times": ["melt and quench on the learned potential PET-MAD-S 1.6 (with VASP's single points, to correct its pressure), 6 runs (98 to 100 atoms): 4,771 to 10,368 s each on 4 vCPUs (AMD EPYC, Intel Xeon).", "r²SCAN+rVV10 relaxation in VASP, 6 runs (98 to 100 atoms): 170 to 352 s each on 16 vCPUs (AMD EPYC, Intel Xeon).", "r²SCAN response to a field in VASP, 4 runs (98 to 100 atoms): 615 to 1,773 s each on 16 vCPUs (AMD EPYC, Intel Xeon).", "r²SCAN+rVV10 force constants in VASP, 4 runs (98 to 100 atoms): 421 to 638 s each on 16 vCPUs (AMD EPYC, Intel Xeon).", "r²SCAN+rVV10 elastic constants in VASP, 6 runs (98 to 100 atoms): 502 to 1,326 s each on 16 vCPUs (AMD EPYC, Intel Xeon).", "HSE06 levels in VASP, 4 runs (98 to 100 atoms): 105 to 160 s each on 16 vCPUs (AMD EPYC).", "r²SCAN optical spectrum in VASP, 4 runs (98 to 100 atoms): 342 to 842 s each on 16 vCPUs (AMD EPYC, Intel Xeon)."]}